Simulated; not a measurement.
{"series": "Loss of X from Co(C4H6)X as a radical, in the gas", "what_changes": "the ligand X", "about": "These values are gathered from the members' own records, and the series may have further members that aren't given here. A pair of members is compared in the methods that have both. The methods disagree on it if two put it in opposite orders, each by more than any stated margin, and it's otherwise too close to tell if one is within that margin. Signs are counted likewise. A percentage is null where the mean size is within the margin. Agreement between methods doesn't show that they're right.", "quantities": [{"quantity": "the reaction's enthalpy at 298 K, in kJ/mol", "methods_and_checks": ["Single points, in Gaussian bases, on PBE0-D3(BJ) structures, with shared vibrational and spin–orbit terms. CCSD(T) is in a triple-zeta basis, with MP2's correction to quadruple zeta. A member may never have been made. The check that follows covers only the members that are marked as within it. On 30 measured transition metals' bond enthalpies (nearly all to F, Cl or methyl, and none of them to Zr or Hf), ωB97M-V is off by a mean of 18 kJ/mol (4.8%), and passes the marks that were set beforehand."], "members": [{"member": "CoCp(C4H6) (X = Cp)", "note": "ωB97M-V's reaction energy is 93 kJ/mol below CCSD(T)'s 494 (both electronic), so the main value is unsure. The methods disagree on the spin of Co(C4H6): the broken-symmetry doublet (a mixture of spins, with ⟨S²⟩ = 1.08 in ωB97M-V) is lower in ωB97M(2). Every value is for the quartet. CCSD(T) is unsure for CoCp(C4H6), whose T1 diagnostic is 0.045. CCSD(T) is unsure for Co(C4H6), whose T1 diagnostic is 0.067. Its own record has more doubts.", "ωB97M-V": 382.4, "PBE0-D3(BJ)": 363.2, "r²SCAN-D4": 415.2, "ωB97M(2)": 599.5, "CCSD(T)": 475.4}, {"member": "Co(MeCp)(C4H6) (X = MeCp, methylcyclopentadienyl)", "note": "ωB97M-V's reaction energy is 97 kJ/mol below CCSD(T)'s 491 (both electronic), so the main value is unsure. The methods disagree on the spin of Co(C4H6): the broken-symmetry doublet (a mixture of spins, with ⟨S²⟩ = 1.08 in ωB97M-V) is lower in ωB97M(2). Every value is for the quartet. CCSD(T) is unsure for Co(MeCp)(C4H6), whose T1 diagnostic is 0.044. CCSD(T) is unsure for Co(C4H6), whose T1 diagnostic is 0.067. Its own record has more doubts.", "ωB97M-V": 376.5, "PBE0-D3(BJ)": 355.9, "r²SCAN-D4": 408.1, "ωB97M(2)": 596.9, "CCSD(T)": 473.8}, {"member": "Co(acac)(C4H6) (X = acac, acetylacetonato)", "note": "In ωB97M-V, Co(acac)(C4H6) is a mixture of spins (⟨S²⟩ is 2.16, against 2.00 for a pure triplet), and its energy isn't corrected for that. The methods disagree on the spin of Co(acac)(C4H6): the singlet is lower in ωB97M(2). Every value is for the triplet. The methods disagree on the spin of Co(C4H6): the broken-symmetry doublet (a mixture of spins, with ⟨S²⟩ = 1.08 in ωB97M-V) is lower in ωB97M(2). Every value is for the quartet. CCSD(T) is unsure for Co(C4H6), whose T1 diagnostic is 0.067. ", "ωB97M-V": 431.4, "PBE0-D3(BJ)": 414.7, "r²SCAN-D4": 436.9, "ωB97M(2)": 456.1, "CCSD(T)": 451.7}], "agreement": {"margin": 4.0, "all methods": {"on_each_member's_sign": {"agree": 3, "disagree": 0}, "on_each_pair's_order": {"agree": 0, "disagree": 2, "too_close_to_tell": 1}}, "PBE0-D3(BJ) against ωB97M-V": {"on_each_member's_sign": {"agree": 3, "disagree": 0}, "on_each_pair's_order": {"agree": 3, "disagree": 0}, "mean_difference": -18.8, "mean_absolute_difference_as_percent_of_the_mean_size": 4.7, "mean_absolute_difference_in_changes_between_members_as_percent_of_their_mean_size": 7.1}, "r²SCAN-D4 against ωB97M-V": {"on_each_member's_sign": {"agree": 3, "disagree": 0}, "on_each_pair's_order": {"agree": 3, "disagree": 0}, "mean_difference": 23.3, "mean_absolute_difference_as_percent_of_the_mean_size": 5.9, "mean_absolute_difference_in_changes_between_members_as_percent_of_their_mean_size": 49.7}, "ωB97M(2) against ωB97M-V": {"on_each_member's_sign": {"agree": 3, "disagree": 0}, "on_each_pair's_order": {"agree": 0, "disagree": 2, "too_close_to_tell": 1}, "mean_difference": 154.0, "mean_absolute_difference_as_percent_of_the_mean_size": 38.8, "mean_absolute_difference_in_changes_between_members_as_percent_of_their_mean_size": 356.5}, "CCSD(T) against ωB97M-V": {"on_each_member's_sign": {"agree": 3, "disagree": 0}, "on_each_pair's_order": {"agree": 0, "disagree": 2, "too_close_to_tell": 1}, "mean_difference": 70.2, "mean_absolute_difference_as_percent_of_the_mean_size": 17.7, "mean_absolute_difference_in_changes_between_members_as_percent_of_their_mean_size": 140.3}}}]}